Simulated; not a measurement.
{"formula": "TlScGeCl6", "space_group": "P312", "property": "orbital make-up of the electronic states", "method": {"name": "r²SCAN+rVV10, with Löwdin's projections of the states", "program": "our DFT code", "known_error": "In our tests on 61 crystals, our DFT code and VASP agreed within 0.05 eV on a centre and 1 point on a share nine times in ten, but another choice of orbitals often changes a share by 10 to 60% of itself, and typically moves a centre by 0.1 eV, or by 0.3 for an early metal's d and 0.7 for a metal's p."}, "notes": ["Our DFT code projects the states on free atoms' orbitals, made orthogonal by Löwdin's method, and our own script averages over energy, so counts and shares are approximate.", "A shell's centre is the mean energy of the middle 80% of its filled states, over all its element's atoms, and its marks are the means around their 10% and 90% points. Its count includes its share of the bonds, so a formally empty shell has one too.", "Energies are from the valence-band top, and states are counted down to −17 eV. A shell may have gaps between its marks, so its centre is a mean and needn't be a level. Weight in a distant band can pull a mark far out, and the centre too.", "The shares of the highest filled and the lowest empty state are means over any states that are degenerate with them. Those within 0.3 eV can differ, since a flatter band nearby can outweigh that state.", "The rest of the states lies in shells that aren't named, such as most elements' outer s, or in no orbital, as between the atoms. Most metals' empty p shells aren't projected on, so their neighbours' counts and shares take in part of that weight.", "The d shell of Sc is wide enough to take in part of the neighbours' states, so its weight in the filled states can be too high.", "These states are calculated without spin–orbit coupling, which would split Tl 6p.", "The remaining notes are on the crystal's structure and ground state.", "The gap of a halide in r²SCAN+rVV10 is typically 25 to 35% too narrow, by our tests."], "values": {"filled_shells": {"Tl 6s": {"electrons_per_atom": 2.0, "centre_eV": -3.21, "lower_mark_eV": -4.9, "upper_mark_eV": -0.9}, "Tl 6p": {"electrons_per_atom": 0.7, "centre_eV": null, "lower_mark_eV": null, "upper_mark_eV": -2.0}, "Sc 3d": {"electrons_per_atom": 1.5, "centre_eV": null, "lower_mark_eV": null, "upper_mark_eV": -1.4}, "Ge 4s": {"electrons_per_atom": 2.0, "centre_eV": -5.5, "lower_mark_eV": -8.9, "upper_mark_eV": -0.2}, "Ge 4p": {"electrons_per_atom": 1.5, "centre_eV": null, "lower_mark_eV": null, "upper_mark_eV": -2.5}, "Cl 3p": {"electrons_per_atom": 5.4, "centre_eV": -2.57, "lower_mark_eV": -4.0, "upper_mark_eV": -1.3}}, "shares_within_0.3_eV_of_the_valence_band_top_percent": {"Cl 3p": 64, "Ge 4s": 27, "Sc 3d": 4, "Tl 6s": 2, "Tl 6p": 1, "the rest": 1}, "shares_within_0.3_eV_of_the_conduction_band_bottom_percent": {"Sc 3d": 84, "Cl 3p": 7, "Ge 4p": 3, "Tl 6p": 3, "the rest": 3}, "shares_of_the_highest_filled_state_percent": {"Cl 3p": 59, "Ge 4s": 21, "Tl 6s": 13, "Sc 3d": 6, "the rest": 1}, "shares_of_the_lowest_empty_state_percent": {"Sc 3d": 83, "Tl 6p": 7, "Cl 3p": 4, "Ge 4p": 3, "the rest": 3}}, "structure": {"cell": {"a": 6.732, "c": 6.656}, "sites": [["Tl", "1a", 0, 0, 0], ["Sc", "1d", "1/3", "2/3", 0.5], ["Ge", "1f", "2/3", "1/3", 0.5], ["Cl", "6l", 0.0172, 0.3829, 0.2816]], "relaxed_in": "r²SCAN+rVV10", "starting_structure": "a calculated one from the Alexandria database"}, "ground_state": {"method": "r²SCAN+rVV10", "program": "our DFT code", "energy_above_hull_meV_per_atom": 41, "magnetic_order": "none"}, "notes_on_the_results": {"notes": ["Part of Tl 6p lies far down, among the s bands, which pull its lower mark down to −14.9 eV, and can pull its centre too, which comes out at −5.60 eV, so neither is given as a value.", "Part of Sc 3d lies far down, among the s bands, which pull its lower mark down to −11.7 eV, and can pull its centre too, which comes out at −3.50 eV, so neither is given as a value.", "Part of Ge 4p lies far down, among the s bands, which pull its lower mark down to −14.8 eV, and can pull its centre too, which comes out at −5.17 eV, so neither is given as a value."]}, "run_times": {"this_property": ["Our DFT code, r²SCAN+rVV10 single point with density of states (9 atoms, 100 k-points, 900-point k-mesh for the density of states): 28 s on 16 vCPUs (Intel Xeon)."]}}